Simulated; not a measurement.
{"formula": "Ca4CuGa3", "space_group": "Pmm2", "property": "plasma frequency and Fermi velocity", "method": {"name": "r²SCAN", "program": "The DFT code and BoltzTraP2 26.3.1", "known_error": "In our tests on 28 metals, its plasma frequencies missed the measured ones by 13% in the median and were mostly too high, most of all in the magnets Fe and FeSn, at 1.7 and 2.6 times the measured."}, "notes": ["BoltzTraP2 interpolated the bands from 1204 irreducible k-points. The sums over the Fermi surface are at 300 K, without spin–orbit coupling. The plasma frequency is Drude's, unscreened. All electrons are taken to have one mean free path λ, which isn't calculated. Correlations that make electrons heavier are left out."], "values": {"plasma_frequency_eV": 3.63, "rms_fermi_velocity_1e5_m_per_s": 4.82, "resistivity_times_mean_free_path_1e-16_ohm_m2": 19.5, "lowest_plasma_frequency_eV": 1.3, "highest_plasma_frequency_eV": 4.82, "resistivity_times_mean_free_path_along_best_axis_1e-16_ohm_m2": 12.1, "resistivity_times_mean_free_path_along_worst_axis_1e-16_ohm_m2": 126}, "structure": {"cell": {"a": 4.203, "b": 4.323, "c": 11.278}, "sites": [["Ca", "1a", 0, 0, 0], ["Ca", "1b", 0, 0.5, 0.2882], ["Ca", "1c", 0.5, 0, 0.5019], ["Ca", "1d", 0.5, 0.5, 0.7879], ["Cu", "1a", 0, 0, 0.6932], ["Ga", "1b", 0, 0.5, 0.5887], ["Ga", "1c", 0.5, 0, 0.2129], ["Ga", "1d", 0.5, 0.5, 0.0751]], "relaxed_in": "r²SCAN", "starting_structure": "a calculated one from the Alexandria database"}, "ground_state": {"method": "r²SCAN", "program": "dft", "energy_above_hull_meV_per_atom": 28, "magnetic_order": "none"}, "notes_on_the_results": {"notes": ["The plasma frequency is 4.82 eV along a, 3.82 along b and 1.30 along c, with a root mean square of 3.63. On their own k-mesh, these sums have 0.56 states per eV and atom at the Fermi level.", "The resistivity times λ is 12.1 × 10⁻¹⁶ Ω m² along a, 15.8 along b and 126 along c, with a harmonic mean of 19.5."]}, "run_times": {"this_property": ["r²SCAN single point with band energies (8 atoms, 240 k-points, bands at 72 k-points): 32 s on 4 vCPUs (AMD EPYC).", "r²SCAN single point with band energies, 6 runs (8 atoms, 240 k-points): from 12 s (bands at 180 k-points) to 37 s (bands at 1,204 k-points) on 16 vCPUs (AMD EPYC), summing to 2.0 min.", "BoltzTraP2, band interpolation and Boltzmann transport, 4 runs (8 atoms, 7 bands): from 4 s (72 irreducible k-points) to 11 s (1,204 irreducible k-points) on 4 vCPUs (AMD EPYC), summing to 26 s.", "Together these used 36 vCPU-minutes."]}}